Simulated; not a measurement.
{"formula": "C12H8Br2N2O2Ru", "space_group": "Pc", "property": "refractive index and optical absorption", "method": {"name": "r²SCAN+rVV10 by independent particles, moved to HSE06's gap, without excitons, local fields, phonons or spin–orbit coupling", "program": "dft", "known_error": "In our tests on three crystals of molecules or rare-gas atoms the refractive index was 6 to 9% too high, partly because their relaxed cells are denser than the measured ones."}, "notes": ["If this gap lies between the filled and the empty d levels of Ru, excitations within that shell can absorb light far below it.", "The onsets rest on HSE06's gap, which is too narrow in such crystals, and leave out excitons, which lower a real edge and so take back much of that error, or reverse it. In our two tests, that gap lay 0.3 and 0.4 eV above the measured edge of absorption.", "Coordinates of k are in the reciprocal axes of the conventional cell.", "The remaining notes are on the crystal's structure and ground state.", "In a crystal of molecules, the gap in r²SCAN+rVV10 was typically 35 to 45% narrower than by G₀W₀ in our tests."], "caution": "Some of these results are doubtful; see the notes after them.", "values": {"refractive_index_at_long_wavelengths": 1.91, "electronic_permittivity": 3.65, "refractive_index_at_589_nm": 1.99, "refractive_index_at_589_nm_by_polarisation": {"at 4° from c": 1.9, "nearly perpendicular to the bc plane": 2.01, "along b": 2.06}, "birefringence_at_long_wavelengths": 0.141, "birefringence_at_589_nm": 0.162, "abbe_number": 14, "onset_of_direct_absorption_at_1_per_μm_eV": 3.19, "onset_above_band_gap_eV": 0.11, "onset_of_direct_absorption_at_10_per_μm_eV": 3.38, "direct_absorption_at_589_nm_per_μm": 0, "efficiency_of_an_ideal_solar_cell_0.5_μm_thick_by_direct_absorption_percent": 2.4}, "structure": {"cell": {"a": 8.26, "b": 6.865, "c": 13.265, "beta": 113.8}, "sites": [["N", "2a", 0, 0.0612, 0], ["N", "2a", 0.0081, 0.3945, 0.9012], ["H", "2a", 0.1348, 0.1673, 0.6011], ["H", "2a", 0.1542, 0.3859, 0.3707], ["H", "2a", 0.5572, 0.1115, 0.875], ["H", "2a", 0.5633, 0.3712, 0.8038], ["H", "2a", 0.5689, 0.1948, 0.472], ["H", "2a", 0.5904, 0.3198, 0.2213], ["H", "2a", 0.8677, 0.3392, 0.5901], ["H", "2a", 0.8964, 0.1951, 0.2527], ["Ru", "2a", 0.2239, 0.221, 0.0055], ["C", "2a", 0.0057, 0.1071, 0.5524], ["C", "2a", 0.0222, 0.4374, 0.3544], ["C", "2a", 0.3913, 0.0473, 0.0971], ["C", "2a", 0.405, 0.375, 1.0004], ["C", "2a", 0.6843, 0.0498, 0.9264], ["C", "2a", 0.6933, 0.4259, 0.8178], ["C", "2a", 0.6909, 0.1235, 0.4813], ["C", "2a", 0.7091, 0.3997, 0.2702], ["C", "2a", 0.8409, 0.1406, 0.9374], ["C", "2a", 0.8452, 0.3247, 0.8832], ["C", "2a", 0.8543, 0.2034, 0.5458], ["C", "2a", 0.8758, 0.3305, 0.2877], ["O", "2a", 0.4928, 0.0625, 0.653], ["O", "2a", 0.5182, 0.4684, 0.9972], ["Br", "2a", 0.2056, 0.0388, 0.8348], ["Br", "2a", 0.2145, 0.4174, 0.1657]], "relaxed_in": "r²SCAN+rVV10", "starting_structure": "a measured one from the Crystallography Open Database"}, "ground_state": {"method": "r²SCAN+rVV10", "program": "dft", "energy_above_hull_meV_per_atom": 202, "magnetic_order": "none"}, "notes_on_the_results": {"notes": ["Every transition is moved up by 0.88 eV, which makes the least direct gap 3.19 eV, as in HSE06. The band gap in HSE06 is 3.08 eV, and without phonons nothing is absorbed between the two.", "The transition across r²SCAN+rVV10's least direct gap, at the zone-boundary point k = (0.5, 0.5, 0), is weak: its Kane energy 2|p|²/m is 0.09 eV, as a mean over polarisations. That is summed over the 2 transitions within about 0.03 eV of the lowest. The first transition at that point whose mean Kane energy is 1 eV or more lies 0.97 eV higher.", "The polarisations' onsets lie close together: their spread, from where one reaches 1 per μm to where all do, is 0.04 eV.", "Up to 10 eV, the mean ε₂, smoothed by 0.1 eV, has 9 peaks, of which the lowest in energy and the most prominent are 0.96 at 3.4 eV, 4.7 at 5.5 eV, 4.6 at 6.0 eV and 4.5 at 7.1 eV.", "Sunlight (AM1.5G) offers 1.5 mA/cm² above the band gap of 3.08 eV, of which a film 500 nm thick on a mirror, with no reflection at its front, absorbs 0.9 by direct transitions. With only the radiative loss of a perfect absorber with that gap, a film's efficiency would be 2.4%.", "Spin–orbit coupling, which is left out, narrows the band gap by 0.05 eV, and may move the onsets by as much."]}, "run_times": {"this_property": ["HSE06 single point with band energies (54 atoms, 18 k-points, bands at 6 k-points): 76 s on 32 vCPUs (Intel Xeon).", "r²SCAN+rVV10 single point with independent-particle optics (54 atoms, 24 k-points, 270 bands, k·p interpolation between the k-points): 80 s on 16 vCPUs (Intel Xeon).", "r²SCAN+rVV10 single point with independent-particle optics (54 atoms, 24 k-points, 1 k-point for the optics, 84 empty bands): 87 s on 16 vCPUs (Intel Xeon).", "Together these used 85 vCPU-minutes."]}}